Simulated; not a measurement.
{"formula": "RbNbF5", "space_group": "C2/c", "property": "refractive index and optical absorption", "method": {"name": "r²SCAN by independent particles, moved to HSE06's gap, without excitons, local fields, phonons or spin–orbit coupling", "program": "dft", "known_error": "We have no test on magnets, and in our tests on 54 other crystals with direct gaps over 1.2 eV, it missed the refractive index measured below the gap by 3% on average."}, "notes": ["The onsets share the error of HSE06's gap. In our one test on a magnet of a 4d or 5d metal HSE06's gap was about 2 eV wider than the measured one, and in 44 magnetic insulators of 3d metals it missed by 0.7 eV on average.", "Coordinates of k are in the reciprocal axes of the conventional cell.", "The remaining notes are on the crystal's structure and ground state.", "r²SCAN can choose the wrong magnetic order, or give one to a crystal that really has none."], "caution": "Some of these results are doubtful; see the notes after them.", "structure": {"cell": {"a": 8.057, "b": 7.949, "c": 8.063, "beta": 91.61}, "sites": [["Rb", "4e", 0, 0.475, 0.25], ["Nb", "4a", 0, 0, 0], ["F", "4e", 0, 0.0492, 0.25], ["F", "8f", 0.0353, 0.2409, 0.5392], ["F", "8f", 0.2361, 0.0449, -0.0049]], "relaxed_in": "r²SCAN", "starting_structure": "a calculated one from the Alexandria database"}, "values": {"refractive_index_at_long_wavelengths": 1.66, "electronic_permittivity": 2.76, "refractive_index_at_589_nm": 2.3, "refractive_index_at_589_nm_by_polarisation": {"along b": 1.49, "along a": 1.5, "along c": 3.38}, "birefringence_at_long_wavelengths": 0.493, "birefringence_at_589_nm": 1.884, "abbe_number": null, "onset_of_direct_absorption_at_1_per_μm_eV": 2.3, "onset_above_band_gap_eV": 0.02, "onset_of_direct_absorption_at_10_per_μm_eV": 2.3, "direct_absorption_at_589_nm_per_μm": 0, "efficiency_of_an_ideal_solar_cell_0.5_μm_thick_by_direct_absorption_percent": 10.5}, "ground_state": {"method": "r²SCAN", "program": "dft", "energy_above_hull_meV_per_atom": 61, "magnetic_order": "ferromagnetic", "kind_of_order_is_decided_in_this_method": false}, "notes_on_the_results": {"notes": ["Every transition is moved up by 1.59 eV, which makes the least direct gap 2.30 eV, as in HSE06. The band gap in HSE06 is 2.28 eV, and without phonons nothing is absorbed between the two.", "The transition across r²SCAN's least direct gap, at a point near k = (0.27, 0.07, 0.47), is weak: its Kane energy 2|p|²/m is 0.21 eV, as a mean over polarisations. Several states lie at each end, and the Kane energy is summed over those at one end. No transition at that point up to 3.0 eV higher has a mean Kane energy of 1 eV. But absorption is strong just above that gap, so the transition across the least direct gap doesn't describe the edge.", "Some polarisation reaches 1 per μm at 2.30 eV, but from 3.28 to 5.32 eV none does, and only at 8.00 eV do they all. The first polarisation lies along c and the last at 24° from c, 24° apart. In between, the strongest absorption falls back to 0.00 per μm, at 3.28 eV.", "Up to 9 eV, the mean ε₂, smoothed by 0.1 eV, has a peak of 2.5 at 8.8 eV.", "The mean index doesn't rise from 656 nm to 486, where it is 1.98 and 0.47, so it has no Abbe number.", "Sunlight (AM1.5G) offers 9.2 mA/cm² above the band gap of 2.28 eV, of which a film 500 nm thick on a mirror, with no reflection at its front, absorbs 5.8. With only the radiative loss of a perfect absorber with that gap, a film's efficiency would be 10.5%. That is as uncertain as the absorption near the edge.", "The shift exceeds the gap that it corrects, so the strength of the absorption near the edge is uncertain. Where that absorption is strong, the index is uncertain too, even at long wavelengths. In a magnet one shift for all transitions is crude, and those within an ion's own shell, which colour many such crystals, are missing.", "A weaker band lies below the main absorption, and the onset at 1 per μm may be either's.", "The remaining notes are on the crystal's structure and ground state.", "The crystal's relaxation moved far from the starting structure.", "The magnetic order is undecided, since the lowest states are too close to rank with confidence.", "Without a U, the gap in r²SCAN of a compound with moments on an open d shell can be several times too narrow."]}, "run_times": {"this_property": ["HSE06 single point with band energies (14 atoms, 30 k-points, bands at 7 k-points, spin-polarised): 50 s on 16 vCPUs (Intel Xeon).", "r²SCAN single point with independent-particle optics (14 atoms, 192 k-points, 48-point k-mesh for the optics, 120 bands, k·p interpolation between the k-points, spin-polarised): 60 s on 16 vCPUs (Intel Xeon).", "r²SCAN single point with independent-particle optics (14 atoms, 192 k-points, 1 k-point for the optics, 30 empty bands, spin-polarised): 42 s on 16 vCPUs (Intel Xeon).", "Together these used 41 vCPU-minutes."]}}